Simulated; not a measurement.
{"formula": "CrZr3Se8", "space_group": "R-3m", "property": "magnetic moments under pressure", "method": {"name": "r²SCAN+rVV10, from cells of slightly less and more volume with the shape and atoms relaxed, at 0 K", "program": "dft", "known_error": "In our tests of r²SCAN on three strongly magnetic metals, the net moment's fall with pressure was within 12% of the measured one in two of them, but three times too small in YFe₂, and in 29 crystals whose d ln m/d ln V was 1 or more, another meta-GGA found no magnetic order in half, and typically differed by a factor of two in the rest."}, "notes": ["Its molecules, chains or layers are only weakly bound to one another, so the modulus, and any slope per GPa, is rough.", "The remaining notes are on the crystal's structure and ground state.", "Without a U, r²SCAN+rVV10 can turn an insulating sulfide or selenide with moments into a metal, as r²SCAN did GaV₄S₈ in our tests, though most such metals had no gap in HSE06 either.", "r²SCAN+rVV10 can give a metal moments that are too large, or that the real one lacks, and can choose the wrong order."], "caution": "The crystal's structure or ground state is in some doubt; see the notes after the results.", "structure": {"cell": {"a": 7.426, "c": 18.806}, "sites": [["Cr", "3a", 0, 0, 0], ["Zr", "9e", 0.5, 0, 0], ["Se", "6c", 0, 0, 0.2479], ["Se", "18h", 0.1599, 0.8401, 0.082]], "relaxed_in": "r²SCAN+rVV10", "starting_structure": "a calculated one from the Alexandria database"}, "values": {"log_moment_slope_with_log_volume": 0.23, "hydrostatic_bulk_modulus_GPa": 30.2}, "ground_state": {"method": "r²SCAN+rVV10", "program": "dft", "energy_above_hull_meV_per_atom": 72, "magnetic_order": "antiferromagnetic", "kind_of_order_is_decided_in_this_method": false}, "notes_on_the_results": {"notes": ["With 2% less and more volume (steps of 0.02 in ln V), and the shape and atoms relaxed, in the same magnetic order, the pressure changes by +0.67 and −0.54 GPa, which is a bulk modulus of 30.2 GPa. Each 1% of volume changes a by 0.15% and c by 0.70%.", "The integral of the spin density's size, which is 0.32 μB per atom, changes by −0.46% when squeezed and by +0.45% when stretched, so d ln m/d ln V is 0.23.", "The remaining notes are on the crystal's structure and ground state.", "The crystal's relaxation began in space group C2/m with 12 atoms in the primitive cell, and ended within 0.03 Å of the higher symmetry of space group R-3m.", "The magnetic order is undecided, since the lowest states are too close to rank with confidence.", "The ground state's Fermi level lies about 0.5 eV below a gap of about 0.5 eV, with 2 holes between them for every 24 atoms."]}, "run_times": {"this_property": ["r²SCAN+rVV10 relaxation in a fixed cell, 9 runs (24 atoms, 160 k-points, spin-polarised): from 94 s (1 step) to 14 min (4 steps) on 16 vCPUs (Intel Xeon), summing to 63 min."]}}